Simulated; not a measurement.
{"formula": "MnNiRuAl", "space_group": "F-43m", "property": "optical response and colour of a metal", "method": {"name": "r²SCAN", "program": "dft", "known_error": "In our tests on 21 metals, its reflectance near 633 nm missed the measured one by 4 percentage points in the median, but by 19 to 28 in copper, TiN and AuAl₂, and in an earlier test by 38 in VN."}, "notes": ["The spectrum is that of independent particles, without local fields or spin–orbit coupling. The free electrons' damping isn't calculated, but taken as 0.1 eV. The transitions between bands are smeared by 0.1 eV, and their lifetimes, which would smooth peaks and dips, are left out.", "A reflectance is a flat surface's at normal incidence, and the colour is that of its mirror reflection in daylight. They and ε are means over polarisations. The film is free-standing and has that mean ε, and the sunlight is AM1.5G. The sphere is far smaller than the wavelength, and a value for a range is a mean over photon energy. The dip is the lowest clear local minimum from 390 to 750 nm, and its place is only rough.", "These are the figures of the magnetic order that is given, and can change much with that order. The plasma energy and colour can be far off if the moments are false.", "The lowest plasmon is taken as the first energy at which ε₁ rises through zero with an ε₂ under 2, or under 5 if that zero is sharp. The strongest peak of energy loss can lie far higher. Over 8 eV ε₁ often grazes zero, so the plasmon can be many eV wide, and another zero could have counted. Its energy hasn't been tested against measurement.", "The remaining notes are on the crystal's structure and ground state.", "r²SCAN can give a metal moments that are too large, or that the real one lacks, and can choose the wrong order."], "values": {"unscreened_plasma_energy_of_free_electrons_eV": 1.95, "lowest_plasmon_eV": 17.5, "interband_onset_eV": null, "reflectance_percent": {"450 nm": 48, "550 nm": 54, "633 nm": 60, "650 nm": 60}, "permittivity_at_633_nm": {"ε1": 1.4, "ε2": 31}, "dip_in_reflectance": {"wavelength_nm": 430, "reflectance_percent": 46}, "interband_ε2": {"0.5 eV": 33, "0.75 eV": 36, "1 eV": 26, "1.25 eV": 22, "1.5 eV": 33, "2 eV": 29, "3 eV": 16, "5 eV": 7.9}, "colour_CIELAB": {"L*": 79, "a*": 3, "b*": 7, "C*": 7}, "sunlight_absorbed_by_an_opaque_piece_percent": 45, "daylight_through_a_10_nm_film_percent": 20, "absorption_of_a_small_sphere_in_water_um2_per_um3": {"400 to 700 nm": 12, "700 to 1350 nm": 3.0}, "mean_interband_ε2_from_800_to_2500_nm": 29}, "structure": {"cell": {"a": 5.875}, "sites": [["Mn", "4a", 0, 0, 0], ["Ni", "4c", 0.25, 0.25, 0.25], ["Ru", "4d", 0.75, 0.75, 0.75], ["Al", "4b", 0.5, 0.5, 0.5]], "relaxed_in": "r²SCAN", "starting_structure": "a calculated one from the Open Quantum Materials Database"}, "ground_state": {"method": "r²SCAN", "program": "dft", "energy_above_hull_meV_per_atom": 41, "magnetic_order": "ferromagnetic"}, "notes_on_the_results": {"notes": ["The mean ε₁ first rises through zero at 0.24 eV, but with an ε₂ of 36 that is too damped to count as a plasmon. The lowest zero that is sharp, or has little loss, is the plasmon at 17.50 eV.", "Up to 8 eV, the mean ε₂ of the transitions between bands has local peaks of 36 at 0.7 eV and 36 at 1.7 eV. It is already over 1 at 0.3 eV, the lowest energy that is looked at, so no onset is given. A clear window, in which it stays under 1 just above the plasmon, is looked for only where the plasmon lies under 5 eV.", "The absorption of a small sphere of it in water has no strong, clear peak between 0.5 and 5 eV, but rises to 67 μm² per μm³ by 5 eV. The sphere's plasmon needs ε₁ near −3.5 and a small ε₂."]}, "run_times": {"this_property": ["r²SCAN single point with independent-particle optics (4 atoms, 16×16×16 k-mesh, 62 bands, k·p interpolation between the k-points, spin-polarised): 85 s on 4 vCPUs (AMD EPYC)."]}}